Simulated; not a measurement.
{"formula": "SrPtSi2", "space_group": "R-3m", "property": "plasma frequency and Fermi velocity", "method": {"name": "r²SCAN", "program": "The DFT code and BoltzTraP2 26.3.1", "known_error": "In our tests on 28 metals, its plasma frequencies missed the measured ones by 13% in the median and were mostly too high, most of all in the magnets Fe and FeSn, at 1.7 and 2.6 times the measured."}, "notes": ["BoltzTraP2 interpolated the bands from 264 irreducible k-points. The sums over the Fermi surface are at 300 K, without spin–orbit coupling. The plasma frequency is Drude's, unscreened. All electrons are taken to have one mean free path λ, which isn't calculated. Correlations that make electrons heavier are left out."], "structure": {"cell": {"a": 4.107, "c": 16.993}, "sites": [["Sr", "3a", 0, 0, 0], ["Pt", "3b", 0, 0, 0.5], ["Si", "6c", 0, 0, 0.2091]], "relaxed_in": "r²SCAN", "starting_structure": "a calculated one from the Alexandria database"}, "values": {"plasma_frequency_eV": 4.62, "rms_fermi_velocity_1e5_m_per_s": 7.96, "resistivity_times_mean_free_path_1e-16_ohm_m2": 18.6, "lowest_plasma_frequency_eV": 3.33, "highest_plasma_frequency_eV": 5.15, "resistivity_times_mean_free_path_along_best_axis_1e-16_ohm_m2": 15.1, "resistivity_times_mean_free_path_along_worst_axis_1e-16_ohm_m2": 35.3}, "ground_state": {"method": "r²SCAN", "program": "dft", "energy_above_hull_meV_per_atom": 58, "magnetic_order": "none"}, "notes_on_the_results": {"notes": ["The plasma frequency is 5.15 eV in the ab plane and 3.33 along c, with a root mean square of 4.62. On their own k-mesh, these sums have 0.27 states per eV and atom at the Fermi level.", "The resistivity times λ is 15.1 × 10⁻¹⁶ Ω m² in the ab plane and 35.3 along c, with a harmonic mean of 18.6.", "The remaining notes are on the crystal's structure and ground state.", "The crystal's relaxation began in space group C2/m with 4 atoms in the primitive cell, and ended within 0.03 Å of the higher symmetry of space group R-3m.", "Another structure of this formula, one from Alexandria in space group Cmcm, lies 45 meV per atom below the crystal."]}, "run_times": {"this_property": ["r²SCAN single point with band energies, 3 runs (4 atoms, 675 k-points): from 8 s (bands at 133 k-points) to 12 s (bands at 320 k-points) on 4 vCPUs (Intel Xeon), summing to 31 s.", "BoltzTraP2, band interpolation and Boltzmann transport, 2 runs (4 atoms, 4 bands): 8 s (133 irreducible k-points) and 9 s (264 irreducible k-points) on 4 vCPUs (Intel Xeon).", "Together these used 3.2 vCPU-minutes."]}}